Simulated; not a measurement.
{"formula": "Tl2Hg3Te4", "space_group": "C2/c", "property": "relaxed structure and ground state", "method": {"name": "MS2", "program": "VASP 6.6.1", "in_general": "The crystal is relaxed with density functional theory in VASP, a plane-wave PAW code, using MS2, a meta-GGA functional, with spin. DFT starts from a learned potential's guess (PET-MAD or PET-OMat) where that lies near the starting structure, and from the starting structure too where the guess goes far. A few collinear magnetic orders are tried wherever a moment survives, and the relaxation keeps the starting symmetry unless such an order lowers it. All this is at 0 K, for perfectly ordered crystals, without zero-point energy, spin–orbit coupling, a Hubbard U or long-range dispersion forces. VASP gives the energies, forces and stresses, and our own optimiser moves the atoms and the cell, with the stress corrected for the finite cutoff. In our tests, runs on one structure settled in states up to 0.17 eV per atom apart, and volumes were up to 8% too small.", "caveats": ["Spin–orbit coupling, which is left out, may narrow or close this gap. In our tests on 202 insulators with thallium, pooled over methods from PBE and r²SCAN to hybrids and G₀W₀, it took 0.15 eV off the gap in the median, and up to 1.0."]}, "structure": {"cell": {"a": 12.632, "b": 7.417, "c": 13.661, "beta": 118.07}, "sites": [["Tl", "8f", 0.1515, 0.0852, 0.0402], ["Hg", "4e", 0, 0.1399, 0.25], ["Hg", "8f", 0.0621, 0.3769, 0.6501], ["Te", "8f", 0.108, 0.3668, 0.4381], ["Te", "8f", 0.1887, 0.0962, 0.7744]], "relaxed_in": "MS2", "starting_structure": "a measured one from the Crystallography Open Database", "before_relaxation": {"space_group": "C2/c", "cell": {"a": 12.648, "b": 7.357, "c": 13.701, "beta": 117.48}, "sites": [["Tl", "8f", 0.1516, 0.0912, 0.0383], ["Hg", "4e", 0, 0.1381, 0.25], ["Hg", "8f", 0.0692, 0.3858, 0.6519], ["Te", "8f", 0.1053, 0.3702, 0.4337], ["Te", "8f", 0.185, 0.0987, 0.7702]]}}, "values": {"volume_Å3_per_atom": 31.37, "density_g_per_cm3": 8.95, "formation_energy_eV_per_atom": -0.183, "band_gap_eV": 0.6, "least_direct_gap_eV": 0.6, "magnetic_order": "none"}, "measured": ["Measured at an unlisted temperature: a = 12.648 Å, b = 7.357 Å, c = 13.701 Å and β = 117.48° (Johnsen et al., Chemistry of Materials, 2011; COD 4000819). The relaxed volume is 0.1% smaller. In the measured cell, the relaxed fractional coordinates put every atom within 0.11 Å of its measured place."], "notes_on_the_results": {"notes": ["Relaxed Tl₂Hg₃Te₄: space group C2/c, 18 atoms in the primitive cell, 31.37 Å³ per atom, 8.95 g/cm³", "Neighbours: Tl has 5 Te at 3.29 to 3.87 Å, 2 Hg at 3.48 and 3.88 Å and 1 Tl at 3.67 Å [1 more Te at 4.01 Å]. Hg1 has 4 Te (2 at 2.83 and 2 at 2.85 Å) [HgTe₄ tetrahedron, angles 104 to 119°]. Hg2 has 4 Te (2 at 2.69, 1 at 3.21 and 1 at 3.25 Å, the nearest two 160° apart) and 1 Tl at 3.48 Å [HgTe₄, with angles of 75 to 160°]. Te1 has 3 Hg (1 at 2.69, 1 at 2.83 and 1 at 3.21 Å, the nearest two 94° apart) and 2 Tl at 3.33 and 3.57 Å. Te2 has 3 Hg (1 at 2.69, 1 at 2.85 and 1 at 3.25 Å, the nearest two 101° apart) and 3 Tl (1 at 3.29, 1 at 3.36 and 1 at 3.87 Å). The shortest Hg–Hg distance is 3.73 Å.", "DFT ends in this structure both from the starting structure and from a learned potential's guess.", "Formation energy: −0.183 eV per atom, from hcp Tl (space group P6_3/mmc), solid Hg (space group R-3m) and trigonal Te (space group P3_121).", "Magnetism: no moments survive from a start with parallel spins.", "Band gap (MS2): 0.60 eV, direct, at Γ. Spin–orbit coupling, which is left out, may narrow or close this gap. In our tests on 202 insulators with thallium, pooled over methods from PBE and r²SCAN to hybrids and G₀W₀, it took 0.15 eV off the gap in the median, and up to 1.0."]}, "run_times": {"this_calculation": ["VASP, MS2 single point, 4 runs (18 atoms): from 3.9 min (15 k-points, spin-polarised, light settings) to 9.4 min (4×4×4 k-mesh) on 16 vCPUs, summing to 25 min.", "The learned potential PET-OMat, finite-difference Hessian to precondition DFT's relaxation, 3 runs (18 atoms): 11 to 12 s each on 4 vCPUs (AMD EPYC), summing to 35 s.", "VASP, MS2 relaxation, 3 runs (18 atoms): from 13 min (48 k-points, 3 steps) to 41 min (15 k-points, 11 steps) on 16 vCPUs (AMD EPYC), summing to 91 min.", "VASP, MS2 single point with band energies (18 atoms, 48 k-points, bands at 113 k-points): 41 min on 16 vCPUs (AMD EPYC).", "Together these used 42 vCPU-hours."]}}